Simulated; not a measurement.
{"formula": "CaSi3", "space_group": "I4/mmm", "property": "electric field gradients and quadrupole couplings", "method": {"name": "r²SCAN", "program": "dft", "known_error": "In our tests on 74 crystals, 83 quadrupole couplings of various elements lay typically 10% from the measured ones, and within 25% four times in five, though small ones can be far off."}, "notes": ["The gradients are for atoms at rest. Vzz is the tensor's principal value of largest size. A coupling is the size of eQVzz/h, for the isotope's tabulated quadrupole moment Q (Stone, IAEA, INDC(NDS)-0833, 2021). A site's number counts its element's sites in the structure's order."], "caution": "Some of these results are doubtful; see the notes after them.", "structure": {"cell": {"a": 7.215, "c": 11.397}, "sites": [["Ca", "4d", 0, 0.5, 0.25], ["Ca", "4e", 0, 0, 0.177], ["Si", "8i", 0.3353, 0, 0], ["Si", "16m", 0.188, 0.188, 0.3959]], "relaxed_in": "r²SCAN", "starting_structure": "a calculated one from the Materials Project"}, "values": {"sites": {"Ca1": {"Vzz_1e21_V_per_m2": -1.05, "asymmetry": 0.0, "Vzz_axis": "along c", "isotope": "43Ca", "quadrupole_coupling_size_MHz": 1.04, "highest_NQR_line_MHz": 0.222}, "Ca2": {"Vzz_1e21_V_per_m2": -0.38, "asymmetry": 0.0, "Vzz_axis": "along c", "isotope": "43Ca", "quadrupole_coupling_size_MHz": 0.373, "highest_NQR_line_MHz": 0.08}, "Si1": {"Vzz_1e21_V_per_m2": -2.61, "asymmetry": 0.86}, "Si2": {"Vzz_1e21_V_per_m2": -2.36, "asymmetry": 0.66}}}, "ground_state": {"method": "r²SCAN", "program": "dft", "energy_above_hull_meV_per_atom": 163, "magnetic_order": "none"}, "notes_on_the_results": {"notes": ["At Si1 and Si2, a coarser mesh of k-points may change the gradient by up to a quarter, or by 0.04 × 10²¹ V/m² where it is small.", "Where the asymmetry is near 1, Vzz's sign and axis say little."]}, "run_times": {"this_property": ["r²SCAN single point with electric field gradients (16 atoms, 9×9×9 k-mesh): 6 s on 16 vCPUs (AMD EPYC).", "r²SCAN single point with electric field gradients (16 atoms, 7×7×7 k-mesh): 9 s on 4 vCPUs (AMD EPYC).", "Together these used 2.2 vCPU-minutes."]}}